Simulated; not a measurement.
{"series": "on hydroxylated monoclinic HfO₂(-111), with 2.3 terminal OH and 2.3 bridging OH per nm²: HY replaces a surface OH with Y, releasing H₂O", "what_changes": "the molecule HY", "about": "These values are gathered from the members' own records, and the series may have further members that aren't given here. A pair of members is compared in the methods that have both. The methods disagree on it if two put it in opposite orders, each by more than any stated margin, and it's otherwise too close to tell if one is within that margin. Signs are counted likewise. A percentage is null where the mean size is within the margin. Agreement between methods doesn't show that they're right.", "quantities": [{"quantity": "the barrier from the lowest earlier minimum on the surface to the saddle, in eV"}, {"quantity": "the largest rise on the whole way from the reactants to the products, any desorption included, in eV", "methods_and_checks": ["Plane-wave PAW DFT on slabs in VASP 6.6.1, with no zero-point terms. A learned potential proposed the structures, r²SCAN+rVV10 converged them, and any other method is a single point on those. This sort of step hasn't been checked against measurements. Where 17 of our saddles' energies from the gas were set against experiments, mostly for small molecules on silicon and metals, r²SCAN+rVV10 was off by 0.38 eV on average (70% of their mean size), and too low in 16. On the same structures the error was 0.30 eV (55%) in rev-vdW-DF2, 0.28 eV (51%) in RPBE. These checks, and any counts of repeated searches, are from calculations in our DFT code, another code. On our DFT code's structures for 81 cases, VASP's barriers and energies differed from that code's by a mean 0.016 eV in r²SCAN+rVV10 (1.4% of their mean size), by 0.009 eV or less in HSE06-D3(BJ) and RPBE (under 1%), and by 0.031 eV in rev-vdW-DF2 (3%). In the 38 quickest of 64 cases that were repeated whole, r²SCAN+rVV10's values differed by a median 0.013 eV (1%). But three of those searches ended with another path or site, and had values up to fourfold, or 1.5 eV, apart. RPBE has no dispersion term, so can put a state that dispersion binds, as it does a large adsorbed molecule, far too high. The methods' agreement is therefore also counted without it."], "members": [{"member": "AcOH", "note": "Its own record lists a doubt. It counts from the gas bound at another site. DFT also found a path with no barrier, whose end or products lie higher.", "r²SCAN+rVV10": 0.6, "HSE06-D3(BJ)": 0.54, "rev-vdW-DF2": 0.54, "RPBE": 0.45}, {"member": "EtOH", "note": "Its own record lists a doubt. It counts from the gas bound at another site.", "r²SCAN+rVV10": 1.45, "HSE06-D3(BJ)": 1.4, "rev-vdW-DF2": 1.29, "RPBE": 0.83}, {"member": "HCOOH", "note": "No saddle was found.", "r²SCAN+rVV10": 1.05, "HSE06-D3(BJ)": 1.01, "rev-vdW-DF2": 0.95, "RPBE": 0.55}, {"member": "H₂O₂", "note": "Its own record lists a doubt. It counts from the gas bound at another site.", "r²SCAN+rVV10": 1.34, "HSE06-D3(BJ)": 1.39, "rev-vdW-DF2": 1.21, "RPBE": 0.88}, {"member": "H₂S", "note": "Its own record lists a doubt. It counts from the gas bound at another site.", "r²SCAN+rVV10": 1.16, "HSE06-D3(BJ)": 1.03, "rev-vdW-DF2": 1.07, "RPBE": 0.48}, {"member": "MeOH", "note": "Its own record lists a doubt. It counts from the gas bound at another site.", "r²SCAN+rVV10": 1.45, "HSE06-D3(BJ)": 1.41, "rev-vdW-DF2": 1.3, "RPBE": 0.82}, {"member": "NH₃", "note": "No saddle was found. Its own record lists a doubt. It counts from the gas bound at another site.", "r²SCAN+rVV10": 2.25, "HSE06-D3(BJ)": 2.14, "rev-vdW-DF2": 2.1, "RPBE": 1.5}, {"member": "N₂H₄", "note": "Its own record lists a doubt. It counts from the gas bound at another site.", "r²SCAN+rVV10": 1.55, "HSE06-D3(BJ)": 1.53, "rev-vdW-DF2": 1.43, "RPBE": 1.06}, {"member": "tBuOH", "note": "Its own record lists a doubt. It counts from the gas bound at another site.", "r²SCAN+rVV10": 1.41, "HSE06-D3(BJ)": 1.26, "rev-vdW-DF2": 1.22, "RPBE": 0.5}], "agreement": {"margin": 0.03, "all methods but RPBE": {"on_each_member's_sign": {"agree": 9, "disagree": 0}, "on_each_pair's_order": {"agree": 31, "disagree": 1, "too_close_to_tell": 4}}, "all methods": {"on_each_member's_sign": {"agree": 9, "disagree": 0}, "on_each_pair's_order": {"agree": 28, "disagree": 5, "too_close_to_tell": 3}}, "HSE06-D3(BJ) against r²SCAN+rVV10": {"on_each_member's_sign": {"agree": 9, "disagree": 0}, "on_each_pair's_order": {"agree": 31, "disagree": 1, "too_close_to_tell": 4}, "mean_difference": -0.0611, "mean_absolute_difference_as_percent_of_the_mean_size": 5.3, "mean_absolute_difference_in_changes_between_members_as_percent_of_their_mean_size": 14.7}, "rev-vdW-DF2 against r²SCAN+rVV10": {"on_each_member's_sign": {"agree": 9, "disagree": 0}, "on_each_pair's_order": {"agree": 34, "disagree": 0, "too_close_to_tell": 2}, "mean_difference": -0.128, "mean_absolute_difference_as_percent_of_the_mean_size": 9.4, "mean_absolute_difference_in_changes_between_members_as_percent_of_their_mean_size": 9.8}, "RPBE against r²SCAN+rVV10": {"on_each_member's_sign": {"agree": 9, "disagree": 0}, "on_each_pair's_order": {"agree": 28, "disagree": 5, "too_close_to_tell": 3}, "mean_difference": -0.577, "mean_absolute_difference_as_percent_of_the_mean_size": 42.3, "mean_absolute_difference_in_changes_between_members_as_percent_of_their_mean_size": 50.3}}}, {"quantity": "the saddle's energy from the gas, in eV"}, {"quantity": "the adsorption energy, in eV", "methods_and_checks": ["Plane-wave PAW DFT on slabs in VASP 6.6.1, with no zero-point terms. A learned potential proposed the structures, r²SCAN+rVV10 converged them, and any other method is a single point on those. This sort of step hasn't been checked against measurements. Where 17 of our saddles' energies from the gas were set against experiments, mostly for small molecules on silicon and metals, r²SCAN+rVV10 was off by 0.38 eV on average (70% of their mean size), and too low in 16. On the same structures the error was 0.30 eV (55%) in rev-vdW-DF2, 0.28 eV (51%) in RPBE. These checks, and any counts of repeated searches, are from calculations in our DFT code, another code. On our DFT code's structures for 81 cases, VASP's barriers and energies differed from that code's by a mean 0.016 eV in r²SCAN+rVV10 (1.4% of their mean size), by 0.009 eV or less in HSE06-D3(BJ) and RPBE (under 1%), and by 0.031 eV in rev-vdW-DF2 (3%). In the 38 quickest of 64 cases that were repeated whole, r²SCAN+rVV10's values differed by a median 0.013 eV (1%). But three of those searches ended with another path or site, and had values up to fourfold, or 1.5 eV, apart. RPBE has no dispersion term, so can put a state that dispersion binds, as it does a large adsorbed molecule, far too high. The methods' agreement is therefore also counted without it."], "members": [{"member": "AcOH", "note": "Its own record lists a doubt.", "r²SCAN+rVV10": -1.71, "HSE06-D3(BJ)": -1.64, "rev-vdW-DF2": -1.5, "RPBE": -0.64}, {"member": "EtOH", "note": "Its own record lists a doubt.", "r²SCAN+rVV10": -1.52, "HSE06-D3(BJ)": -1.44, "rev-vdW-DF2": -1.35, "RPBE": -0.54}, {"member": "H₂O₂", "note": "Its own record lists a doubt. In its adsorbed state a bond of the surface's own has already changed.", "r²SCAN+rVV10": -1.6, "HSE06-D3(BJ)": -1.52, "rev-vdW-DF2": -1.43, "RPBE": -0.75}, {"member": "H₂S", "note": "Its own record lists a doubt.", "r²SCAN+rVV10": -0.97, "HSE06-D3(BJ)": -1.0, "rev-vdW-DF2": -0.87, "RPBE": -0.24}, {"member": "MeOH", "note": "Its own record lists a doubt.", "r²SCAN+rVV10": -1.48, "HSE06-D3(BJ)": -1.4, "rev-vdW-DF2": -1.32, "RPBE": -0.56}, {"member": "NH₃", "note": "Its own record lists a doubt.", "r²SCAN+rVV10": -1.49, "HSE06-D3(BJ)": -1.45, "rev-vdW-DF2": -1.35, "RPBE": -0.79}, {"member": "N₂H₄", "note": "Its own record lists a doubt.", "r²SCAN+rVV10": -1.78, "HSE06-D3(BJ)": -1.72, "rev-vdW-DF2": -1.63, "RPBE": -0.85}, {"member": "tBuOH", "note": "Its own record lists a doubt.", "r²SCAN+rVV10": -1.5, "HSE06-D3(BJ)": -1.45, "rev-vdW-DF2": -1.28, "RPBE": -0.19}], "agreement": {"margin": 0.03, "all methods but RPBE": {"on_each_member's_sign": {"agree": 8, "disagree": 0}, "on_each_pair's_order": {"agree": 22, "disagree": 1, "too_close_to_tell": 5}}, "all methods": {"on_each_member's_sign": {"agree": 8, "disagree": 0}, "on_each_pair's_order": {"agree": 18, "disagree": 5, "too_close_to_tell": 5}}, "HSE06-D3(BJ) against r²SCAN+rVV10": {"on_each_member's_sign": {"agree": 8, "disagree": 0}, "on_each_pair's_order": {"agree": 23, "disagree": 0, "too_close_to_tell": 5}, "mean_difference": 0.0538, "mean_absolute_difference_as_percent_of_the_mean_size": 4.1, "mean_absolute_difference_in_changes_between_members_as_percent_of_their_mean_size": 14.9}, "rev-vdW-DF2 against r²SCAN+rVV10": {"on_each_member's_sign": {"agree": 8, "disagree": 0}, "on_each_pair's_order": {"agree": 22, "disagree": 0, "too_close_to_tell": 6}, "mean_difference": 0.165, "mean_absolute_difference_as_percent_of_the_mean_size": 11.0, "mean_absolute_difference_in_changes_between_members_as_percent_of_their_mean_size": 17.6}, "RPBE against r²SCAN+rVV10": {"on_each_member's_sign": {"agree": 8, "disagree": 0}, "on_each_pair's_order": {"agree": 18, "disagree": 4, "too_close_to_tell": 6}, "mean_difference": 0.936, "mean_absolute_difference_as_percent_of_the_mean_size": 62.2, "mean_absolute_difference_in_changes_between_members_as_percent_of_their_mean_size": 88.8}}}, {"quantity": "the reaction energy, in eV", "methods_and_checks": ["Plane-wave PAW DFT on slabs in VASP 6.6.1, with no zero-point terms. A learned potential proposed the structures, r²SCAN+rVV10 converged them, and any other method is a single point on those. This sort of step hasn't been checked against measurements. Where 17 of our saddles' energies from the gas were set against experiments, mostly for small molecules on silicon and metals, r²SCAN+rVV10 was off by 0.38 eV on average (70% of their mean size), and too low in 16. On the same structures the error was 0.30 eV (55%) in rev-vdW-DF2, 0.28 eV (51%) in RPBE. These checks, and any counts of repeated searches, are from calculations in our DFT code, another code. On our DFT code's structures for 81 cases, VASP's barriers and energies differed from that code's by a mean 0.016 eV in r²SCAN+rVV10 (1.4% of their mean size), by 0.009 eV or less in HSE06-D3(BJ) and RPBE (under 1%), and by 0.031 eV in rev-vdW-DF2 (3%). In the 38 quickest of 64 cases that were repeated whole, r²SCAN+rVV10's values differed by a median 0.013 eV (1%). But three of those searches ended with another path or site, and had values up to fourfold, or 1.5 eV, apart. RPBE has no dispersion term, so can put a state that dispersion binds, as it does a large adsorbed molecule, far too high. The methods' agreement is therefore also counted without it."], "members": [{"member": "AcOH", "note": "Its own record lists a doubt.", "r²SCAN+rVV10": -1.11, "HSE06-D3(BJ)": -1.11, "rev-vdW-DF2": -0.96, "RPBE": -0.58}, {"member": "EtOH", "note": "Its own record lists a doubt.", "r²SCAN+rVV10": -0.16, "HSE06-D3(BJ)": -0.21, "rev-vdW-DF2": -0.16, "RPBE": 0.16}, {"member": "HCOOH", "r²SCAN+rVV10": -1.09, "HSE06-D3(BJ)": -1.05, "rev-vdW-DF2": -0.95, "RPBE": -0.61}, {"member": "H₂O₂", "note": "Its own record lists a doubt.", "r²SCAN+rVV10": -0.43, "HSE06-D3(BJ)": -0.3, "rev-vdW-DF2": -0.38, "RPBE": -0.09}, {"member": "H₂S", "note": "Its own record lists a doubt.", "r²SCAN+rVV10": -0.01, "HSE06-D3(BJ)": -0.19, "rev-vdW-DF2": 0.0, "RPBE": 0.14}, {"member": "MeOH", "note": "Its own record lists a doubt.", "r²SCAN+rVV10": -0.03, "HSE06-D3(BJ)": 0.01, "rev-vdW-DF2": -0.02, "RPBE": 0.26}, {"member": "NH₃", "note": "Its own record lists a doubt.", "r²SCAN+rVV10": 0.54, "HSE06-D3(BJ)": 0.5, "rev-vdW-DF2": 0.52}, {"member": "N₂H₄", "note": "Its own record lists a doubt.", "r²SCAN+rVV10": -0.23, "HSE06-D3(BJ)": -0.2, "rev-vdW-DF2": -0.2, "RPBE": 0.2}, {"member": "tBuOH", "note": "Its own record lists a doubt. In RPBE another of its products lies lower.", "r²SCAN+rVV10": -0.23, "HSE06-D3(BJ)": -0.33, "rev-vdW-DF2": -0.2, "RPBE": 0.36}]}]}